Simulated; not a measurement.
{"formula": "Sr4SnS5", "space_group": "I4", "property": "Seebeck coefficient against doping and temperature", "of": {"carriers": "holes"}, "method": {"name": "Boltzmann equation at a constant relaxation time, on r²SCAN's bands with spin–orbit coupling and without rVV10", "program": "The DFT code and BoltzTraP2 26.3.1", "known_error": "In our only tests with gaps over 1 eV in r²SCAN, on three oxides and TiCoSb, whose gaps reach 2.2 eV, it fell short of all 14 measured coefficients, typically by a third."}, "notes": ["BoltzTraP2 interpolated the bands from 389 k-points that symmetry leaves distinct, and misses further points near the edges by about 2 meV.", "Each mass is that of one parabolic band with as many holes and the same conductivity or Seebeck coefficient.", "While one sign of carrier conducts, the coefficient depends on how the relaxation time changes with energy, and not on its length. The second set of values has scattering in proportion to the density of states, which in doped crystals missed measurements by more, nearly always falling short, and sometimes had the wrong sign.", "The highest power factor is sought among the dopings of 10¹⁷ to 10²¹ per cm³ that give the coefficient the carriers' own sign, and leave the Fermi level within 0.5 eV of the gap.", "Doping only moves the Fermi level in the static crystal's bands, which is crude at 10²¹ per cm³. Phonon drag and polarons are left out, and whether the crystal can be so doped or so heated isn't calculated.", "The remaining notes are on the crystal's structure and ground state.", "The gap in r²SCAN+rVV10 is typically 20 to 30% too narrow, by our tests."], "caution": "Some of these results are doubtful; see the notes after them.", "structure": {"cell": {"a": 9.461, "c": 6.015}, "sites": [["Sr", "8c", 0.1014, 0.2993, 0], ["Sn", "2a", 0, 0, 0.4887], ["S", "2a", 0, 0, 0.0578], ["S", "8c", 0.0999, 0.3, 0.4983]], "relaxed_in": "r²SCAN+rVV10", "starting_structure": "a calculated one from the Alexandria database"}, "values": {"net_doping_per_cm3": [1e+18, 1e+19, 1e+20, 1e+21], "seebeck_coefficient_microvolt_per_K": {"300 K": [638, 439, 239, 36], "600 K": [675, 476, 276, 63], "900 K": [691, 493, 293, 78]}, "seebeck_coefficient_with_scattering_by_density_of_states_microvolt_per_K": {"300 K": [650, 452, 254, 56], "600 K": [694, 496, 296, 79], "900 K": [708, 509, 309, 88]}, "seebeck_coefficient_by_axis_microvolt_per_K": {"a": {"300 K": [616, 417, 215, -12], "600 K": [640, 442, 240, 26], "900 K": [666, 467, 268, 80]}, "c": {"300 K": [639, 440, 240, 37], "600 K": [676, 477, 277, 64], "900 K": [692, 494, 293, 78]}}, "conductivity_over_relaxation_time_1e18_per_ohm_m_s": {"300 K": [0.042, 0.42, 4.2, 35], "600 K": [0.038, 0.38, 3.8, 32], "900 K": [0.035, 0.34, 3.4, 28]}, "conductivity_over_relaxation_time_by_axis_1e18_per_ohm_m_s": {"a": {"300 K": [0.0023, 0.023, 0.22, 0.98], "600 K": [0.0017, 0.017, 0.16, 0.85], "900 K": [0.0013, 0.013, 0.12, 0.78]}, "c": {"300 K": [0.12, 1.2, 12, 100], "600 K": [0.11, 1.1, 11, 94], "900 K": [0.1, 1.0, 10, 83]}}, "fermi_level_below_the_valence_band_top_eV": {"300 K": [-0.14, -0.08, -0.02, 0.11], "600 K": [-0.32, -0.2, -0.07, 0.12], "900 K": [-0.5, -0.32, -0.14, 0.11]}, "conductivity_mass_in_electron_masses": {"300 K": [0.66, 0.66, 0.67, 0.8], "600 K": [0.73, 0.73, 0.74, 0.88], "900 K": [0.82, 0.82, 0.83, 1.0]}, "seebeck_mass_in_electron_masses": {"300 K": [3.1, 3.0, 2.9, 1.2], "600 K": [2.0, 2.0, 1.9, 1.1], "900 K": [1.5, 1.5, 1.5, 0.91]}, "highest_power_factor_over_relaxation_time_1e10_W_per_m_K2_s": {"300 K": 26, "600 K": 35, "900 K": 37}, "doping_at_that_power_factor_per_cm3": {"300 K": 2e+20, "600 K": 3e+20, "900 K": 3e+20}, "seebeck_coefficient_at_that_power_factor_microvolt_per_K": {"300 K": 182, "600 K": 190, "900 K": 193}, "gap_of_these_bands_eV": 2.18}, "ground_state": {"method": "r²SCAN+rVV10", "program": "dft", "energy_above_hull_meV_per_atom": 24, "magnetic_order": "none"}, "notes_on_the_results": {"notes": ["The bands have a gap of 2.18 eV, against a gap of 2.18 eV without spin–orbit coupling.", "Within 0.3 eV of their top, the valence bands have maxima at the zone-boundary point k = (0.5, 0.5, 0.5) (one valley). Here k is in the reciprocal axes of the conventional cell. Valleys with a barrier of under 15 meV between them count as one.", "The values without an axis are for grains of all orientations side by side. It can conduct under 5% as well in the plane of a and b as it does at best, so the coefficient there is of little use."]}, "run_times": {"this_property": ["r²SCAN single point, 2 runs (10 atoms): 9 s (32 k-points) and 15 s (160 k-points) on 4 vCPUs (AMD EPYC).", "r²SCAN single point with band energies, 2 runs (10 atoms, 32 k-points): 16 s (bands at 46 k-points) and 20 s (bands at 39 k-points) on 4 vCPUs (AMD EPYC).", "r²SCAN+SOC single point with band energies, 3 runs (10 atoms, 32 k-points): from 18 s (bands at 28 k-points) to 47 s (bands at 146 k-points) on 16 vCPUs (AMD EPYC), summing to 1.9 min.", "BoltzTraP2, band interpolation and Boltzmann transport (10 atoms, 16 bands, 389 irreducible k-points): 5 s on 4 vCPUs (Intel Xeon).", "BoltzTraP2, band interpolation and search for valleys (10 atoms, 16 bands, 389 irreducible k-points): 3 s on 4 vCPUs (Intel Xeon).", "Together these used 34 vCPU-minutes."]}}